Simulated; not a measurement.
{"formula": "Ag2In2Bi", "space_group": "P4/mbm", "property": "optical response and colour of a metal", "method": {"name": "r²SCAN", "program": "dft", "known_error": "In our tests on 21 metals, its reflectance near 633 nm missed the measured one by 4 percentage points in the median, but by 19 to 28 in copper, TiN and AuAl₂, and in an earlier test by 38 in VN."}, "notes": ["The spectrum is that of independent particles, without local fields or spin–orbit coupling. The free electrons' damping isn't calculated, but taken as 0.1 eV. The transitions between bands are smeared by 0.1 eV, and their lifetimes, which would smooth peaks and dips, are left out.", "A reflectance is a flat surface's at normal incidence, and the colour is that of its mirror reflection in daylight. They and ε are means over polarisations. The film is free-standing and has that mean ε, and the sunlight is AM1.5G. The sphere is far smaller than the wavelength, and a value for a range is a mean over photon energy.", "r²SCAN puts the filled d bands of Ag too high, so any transitions from them begin too low, in a true metal by some tenths of an eV.", "The lowest plasmon is taken as the first energy at which ε₁ rises through zero with an ε₂ under 2, or under 5 if that zero is sharp. The strongest peak of energy loss can lie far higher. Over 8 eV ε₁ often grazes zero, so the plasmon can be many eV wide, and another zero could have counted. Its energy hasn't been tested against measurement."], "values": {"unscreened_plasma_energy_of_free_electrons_eV": 6.46, "least_unscreened_plasma_energy_over_polarisations_eV": 6.01, "polarisation_of_plasmon_and_onset": "along c", "lowest_plasmon_eV": 10.33, "interband_onset_eV": null, "reflectance_percent": {"450 nm": 80, "550 nm": 82, "633 nm": 80, "650 nm": 80}, "permittivity_at_633_nm": {"ε1": -29, "ε2": 26}, "interband_ε2": {"0.5 eV": 113, "0.75 eV": 104, "1 eV": 69, "1.25 eV": 48, "1.5 eV": 41, "2 eV": 24, "3 eV": 8.4, "5 eV": 2.4}, "plasmonic_quality_−ε1/ε2_at_633_nm": 1.1, "colour_CIELAB": {"L*": 92, "a*": -1, "b*": 1, "C*": 2}, "sunlight_absorbed_by_an_opaque_piece_percent": 19, "daylight_through_a_10_nm_film_percent": 15, "width_of_hyperbolic_range_eV": 0.0, "absorption_of_a_small_sphere_in_water_um2_per_um3": {"400 to 700 nm": 7.8, "700 to 1350 nm": 2.0}, "mean_interband_ε2_from_800_to_2500_nm": 73}, "structure": {"cell": {"a": 8.208, "c": 3.475}, "sites": [["Ag", "4g", 0.1242, 0.6242, 0], ["In", "4h", 0.3285, 0.8285, 0.5], ["Bi", "2a", 0, 0, 0]], "relaxed_in": "r²SCAN", "starting_structure": "a calculated one from the Alexandria database"}, "ground_state": {"method": "r²SCAN", "program": "dft", "energy_above_hull_meV_per_atom": 143, "magnetic_order": "none"}, "notes_on_the_results": {"notes": ["The free electrons' plasma energy is 6.46 eV (6.0 across c and 7.3 along c). The plasmon is given for light polarised along c, where the crystal conducts best. With the transitions between bands, the lowest plasmon lies at 10.33 eV, where that polarisation's ε₁ rises through zero and ε₂, with the free electrons' part, is 0.70.", "For light polarised along c, the ε₂ of the transitions between bands is already over 1 at 0.3 eV, the lowest energy that is looked at, so no onset is given. A clear window, in which it stays under 1 just above the plasmon, is looked for only where the plasmon lies under 5 eV.", "At 633 nm, depending on the polarisation, it reflects 77% across c and 85% along c, a contrast of 8 points.", "The absorption of a small sphere of it in water has no strong, clear peak between 0.5 and 5 eV, but rises to 212 μm² per μm³ by 5 eV. The sphere's plasmon needs ε₁ near −3.5 and a small ε₂."]}, "run_times": {"this_property": ["r²SCAN single point with independent-particle optics (10 atoms, 252 k-points, 63-point k-mesh for the optics, 148 bands, k·p interpolation between the k-points): 2.0 min on 4 vCPUs (Intel Xeon)."]}}